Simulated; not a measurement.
{"film": "amorphous InGaZnO₄", "defect": "one H in an oxygen vacancy", "method": "Plane-wave PAW DFT in VASP 6.6.1, with the potentials In_d, Ga_d_GW, Zn, O and H, at 450 eV, in a periodic amorphous cell of about 72 metal atoms, made self-consistent at the one k-point (¼, ¼, ¼). Each run begins with a rough one in PBEsol, which in a charged cell gives a BRMIX warning, as it starts from neutral atoms. Every run is a single point at a structure that r²SCAN relaxed in our DFT code, in a cell that a learned potential had quenched. A defect's structure is a minimum from a search about one site. It needn't be the lowest there, nor its charge the stable one. The cell has one defect for about 100 O, and a uniform background cancels any charge. Its O are matched to the perfect film's by the least movement, which also names any vacant site, and a distance from the defect is from the nearest of that site and its H. r²SCAN and LAK are meta-GGAs, and HSE06 is a screened hybrid. A quadrupole coupling, as NMR sees it, is C_Q = eQV_zz/h, where V_zz is the largest principal value in size of the electric field gradient at the nucleus, with the atoms at rest and no spin. η is that tensor's asymmetry, from 0 to 1, and near 1 the sign of C_Q means little. Q is 2.85783 for ²H, −25.58 for ¹⁷O, 772 for ¹¹⁵In, 107 for ⁷¹Ga and 122 for ⁶⁷Zn, in mb (Pyykkö, Mol. Phys. 116, 1328, 2018), the last good to 8%. The cores are frozen, so their polarisation is left out. The atoms described are any H, any hydroxyl's O, the nearest metal to any H on metal and, where electrons are trapped, the nearby metal or pair of metals whose spheres gain most s electrons in r²SCAN. Beside an H, those must also match the metals that hold the electrons in our DFT code. If that leaves no O or no metal, the most changed one is added, which is that within 4 Å whose 1s level the defect moves most, up or down. In, Ga and Zn count as bonded to O within 2.65, 2.35 and 2.5 Å, and to H within 2.45, 2.2 and 2.25, and H to O within 1.3.", "film's_making": "The film is modelled by 8 cubic, periodic and stoichiometric cells of 168 atoms, with no surface and no hydrogen of their own. A learned potential cooled each from a melt, at 10 K/ps from 1,900 to 700 K, at no pressure. r²SCAN relaxed the cells to zero pressure, though a cube keeps a shear stress of about 1 GPa, and aged them: it put a vacancy (neutral, and +2) or a proton at each O, or a hydride beside each metal atom, relaxed, undid that and relaxed again, and kept any form that was over 0.04 eV lower with no O–O or metal–metal bond. A wider search can still find lower ones. A sputtered or ALD film isn't made so, and its structure may differ.", "known_errors": "Against PySCF's r²SCAN with all electrons in 11 small molecules, the gradients at In, Ga and Zn were on average 10 to 12% too small with the usual potentials, and 2 to 4% with semicore ones, which free the next s and p shells. With either they were about 4% too small at O, and 3% too large at H. In four cells of amorphous InGaZnO₄, semicore potentials raised In's by 10%, Ga's by 9% and Zn's by 4%. No value here is corrected for that. In five defects' cells with the usual potentials, a cutoff of 600 eV or four k-points moved an element's in r²SCAN by under 1% on average. No larger cell was tried, and no second code has repeated a film.", "lab_check": "Against seven measured couplings of Zn, Ga and O in crystalline oxides and hydroxides, r²SCAN's median miss was 20%, which misses our bar of 15%, LAK's 20% and HSE06's 18%. r²SCAN's were 20 to 26% too small at three Ga, 43% at the one Zn, and up to 17% too large at three O. With semicore potentials, which we tried afterwards, its median miss was 18%. We found none at In or H, or in a film.", "series": "Quadrupole couplings: single H atoms in oxygen vacancies in amorphous InGaZnO₄", "cell": {"name": "cell 1, site 94", "atoms_with_no_defect": "In24 Ga24 Zn24 O96", "side_Å": 12.93, "film's_density_g/cm³": 5.84}, "charge": "+1", "hydrogen_is": "H on metal", "metals_about_the_vacant_site_in_the_perfect_film": "In3", "atoms_within_4_Å_of_the_defect_or_described_below,_by_their_numbers_in_this_cell,_xyz_in_Å": "the vacant site: 0.19 -0.28 0.01; H 167: 0.00 0.00 0.00; In 13: 0.40 1.60 0.69; In 17: -1.42 -0.85 -1.18; O 139: 0.17 -2.24 -1.04; In 3: 2.04 -1.60 -0.53; O 127: 0.84 0.54 2.53; O 166: -2.61 -0.69 0.62; O 153: 2.54 0.31 -1.35; O 121: 0.42 2.51 -1.24; O 162: 1.54 -2.34 1.53; O 126: -2.37 1.15 -1.32; Zn 51: 1.10 1.26 -2.49; O 86: -0.31 0.04 -3.00; O 94: -1.58 2.56 0.82; In 2: 0.24 -1.43 2.92; Ga 38: -2.74 1.11 1.22; O 76: -1.02 -2.77 2.04; Zn 65: -1.51 2.87 -1.26; O 101: 1.68 2.94 1.48; O 72: 3.65 0.80 1.25; O 82: -2.21 1.13 3.01; O 164: 2.49 -1.84 -2.77; O 136: -2.15 -2.51 -2.34", "nuclei": [{"nucleus": "²H of atom 167", "is": "an H on metal", "neighbours_(and_how_many_O_each_metal_has)": "In at 1.78 Å (4 O), In at 2.03 Å (5 O); nearest O at 2.47 and 2.73 Å", "C_Q_MHz": {"r²SCAN": 0.063, "LAK": 0.065, "HSE06": 0.064}, "η": {"r²SCAN": 0.23, "LAK": 0.23, "HSE06": 0.23}}, {"nucleus": "¹⁷O of atom 136", "is": "the most changed O within 4 Å", "neighbours_(and_how_many_O_each_metal_has)": "Ga at 1.83 Å (4 O), In at 2.12 Å (5 O), In at 2.15 Å (5 O)", "from_the_defect_Å": 4.0, "in_the_perfect_film": "Ga at 1.87 Å (4 O), In at 2.11 Å (5 O), In at 2.14 Å (5 O)", "moved_from_there_Å": 0.26, "in_the_perfect_film_in_r²SCAN": {"C_Q_MHz": 5.92, "η": 0.74}, "C_Q_MHz": {"r²SCAN": 5.27, "LAK": 4.99, "HSE06": 5.37}, "η": {"r²SCAN": 0.59, "LAK": 0.61, "HSE06": 0.59}}, {"nucleus": "¹¹⁵In of atom 13", "is": "the nearest metal to an H on metal", "neighbours": "O at 2.03, 2.13, 2.17 and 2.21 Å; H at 1.78 Å; nearest metal Zn at 3.01 Å", "from_the_defect_Å": 1.78, "in_the_perfect_film": "O at 2.04, 2.05, 2.13, 2.16 and 2.19 Å; nearest metal Zn at 3.03 Å", "moved_from_there_Å": 0.07, "in_the_perfect_film_in_r²SCAN": {"C_Q_MHz": 323, "η": 0.68}, "C_Q_MHz": {"r²SCAN": 397, "LAK": 392, "HSE06": 415}, "η": {"r²SCAN": 0.82, "LAK": 0.83, "HSE06": 0.83}}], "other_atoms_within_4_Å": {"columns": "the atom (and its neighbours), its distance from the defect in Å, C_Q in MHz in the perfect film in r²SCAN, the same here in r²SCAN, LAK and HSE06, and η here in r²SCAN", "rows": ["In 17 (5 O and 1 H, was 5 O) 2.03 -173 -196 -192 -209 0.22", "O 139 (In3, was In2Zn) 2.23 3.68 5.41 5.02 5.64 0.37", "In 3 (5 O) 2.33 -161 311 308 327 0.55", "O 127 (In3Zn) 2.73 -2.24 -2.13 -1.97 -2.31 0.87", "O 166 (In2Ga) 2.77 5.19 4.95 4.71 5.12 0.12", "O 153 (In2GaZn) 2.77 1.77 -2.11 -1.96 -2.30 0.47", "O 121 (InZn3) 2.83 -1.23 -1.24 -1.19 -1.26 0.43", "O 162 (In2GaZn) 2.89 -1.84 2.12 1.98 2.23 0.51", "O 126 (InGaZn) 2.95 4.64 4.48 4.26 4.64 0.19", "Zn 51 (4 O) 3.00 23.1 27.5 27.9 27.8 0.53", "O 86 (InGaZn2) 3.02 -1.69 -1.66 -1.64 -1.73 0.64", "O 94 (InGaZn2) 3.12 2.37 2.24 2.12 2.35 0.36", "In 2 (5 O) 3.13 236 201 199 212 0.76", "Ga 38 (4 O) 3.20 -15.9 -16.0 -16.1 -16.6 0.40", "O 76 (InGaZn) 3.44 4.95 5.18 4.80 5.37 0.79", "Zn 65 (4 O) 3.48 25.0 23.0 23.4 23.6 0.73", "O 101 (In2Zn) 3.70 3.34 3.17 2.86 3.38 0.16", "O 72 (In2Ga) 3.82 4.20 5.21 4.83 5.48 0.50", "O 82 (InGaZn) 3.90 4.30 4.30 3.97 4.51 0.51", "O 164 (InGaZn2, was In2GaZn) 3.93 -3.26 -3.88 -3.73 -3.93 0.52"]}, "run_times": ["r²SCAN ground state, with core levels and field gradients, in VASP, 2 runs (168 atoms): 564 to 577 s each on 16 vCPUs (AMD EPYC, Intel Xeon).", "LAK ground state, with core levels and field gradients, in VASP (168 atoms): 759 s on 16 vCPUs (AMD EPYC).", "HSE06 ground state, with core levels and field gradients, in VASP (168 atoms): 3,200 s on 16 vCPUs (AMD EPYC)."]}